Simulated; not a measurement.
{"formula": "Ca3PdSn3Bi2", "space_group": "P-62m", "property": "electric field gradients and quadrupole couplings", "method": {"name": "r²SCAN+rVV10", "program": "our DFT code", "known_error": "In our tests on 74 crystals, 83 quadrupole couplings of various elements lay typically 10% from the measured ones, and within 25% four times in five, though small ones can be far off."}, "notes": ["The gradients are for atoms at rest. Vzz is the tensor's principal value of largest size. A coupling is the size of eQVzz/h, for the isotope's tabulated quadrupole moment Q (Stone, IAEA, INDC(NDS)-0833, 2021, and for Bi arXiv:2503.19488). The gradients are calculated with harder PAW data than usual, which can change the gradients at elements other than Bi by about a tenth.", "Spin–orbit coupling is left out, which can move the gradients at and beside Sn and Bi. In our tests it moved some heavy elements' by next to nothing, and Bi's in Bi₂Se₃ by over half.", "The gradient at Pd is what is left of large parts that cancel. In our repeats of gradients over 0.3 × 10²¹ V/m² that passed our other checks, our DFT code's and VASP's sizes differed by over a quarter at 3 of 36 sites of Pd and 12 of 55 of Pt."], "caution": "Some of these results are doubtful; see the notes after them.", "values": {"sites": {"Ca": {"Vzz_1e21_V_per_m2": 0.33, "asymmetry": 0.54, "isotope": "43Ca", "quadrupole_coupling_size_MHz": 0.322, "highest_NQR_line_MHz": 0.067}, "Pd": {"Vzz_1e21_V_per_m2": -1.46, "asymmetry": 0.0, "isotope": "105Pd", "quadrupole_coupling_size_MHz": 23.3, "highest_NQR_line_MHz": 6.98}, "Sn": {"Vzz_1e21_V_per_m2": -15.7, "asymmetry": 0.47}, "Bi": {"Vzz_1e21_V_per_m2": -68.6, "asymmetry": 0.0, "Vzz_axis": "along c", "isotope": "209Bi", "quadrupole_coupling_size_MHz": 700, "highest_NQR_line_MHz": 117}}}, "structure": {"cell": {"a": 8.045, "c": 4.402}, "sites": [["Ca", "3f", 0.3852, 0, 0], ["Pd", "1a", 0, 0, 0], ["Sn", "3g", 0.7758, 0, 0.5], ["Bi", "2d", "1/3", "2/3", 0.5]], "relaxed_in": "r²SCAN+rVV10", "starting_structure": "a calculated one from the Alexandria database"}, "ground_state": {"method": "r²SCAN+rVV10", "program": "our DFT code", "energy_above_hull_meV_per_atom": 57, "magnetic_order": "none"}, "notes_on_the_results": {"notes": ["By Löwdin's projections, Bi's p orbital along the axis of Vzz holds 1.46 electrons, and the two across it 1.12 each on average. These counts move charge from anions to cations, so they compare only between sites with like neighbours, and to about 0.03 electron. In our tests such counts followed large changes of a gradient, but not always those of about 10%.", "At Ca, Pd and Sn, a coarser mesh of k-points may change the gradient by up to a quarter, or by 0.04 × 10²¹ V/m² where it is small."]}, "run_times": {"this_property": ["Our DFT code, r²SCAN+rVV10 single point with electric field gradients, 2 runs (9 atoms, 800 eV cutoff): 61 s (960 k-points) and 85 s (1,900 k-points) on 16 vCPUs (AMD EPYC).", "Our DFT code, r²SCAN+rVV10 single point (9 atoms, 396 k-points): 45 s on 4 vCPUs (AMD EPYC).", "Together these used 42 vCPU-minutes."]}}